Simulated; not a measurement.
{"formula": "CsAu(NH3)", "space_group": "C2/c", "property": "effective masses", "method": {"name": "r²SCAN without spin–orbit coupling or phonons, as the bare bands' conductivity masses, averaged over each edge's carriers at 300 K", "program": "The DFT code and BoltzTraP2 26.3.1", "known_error": "In our tests against HSE06 with spin–orbit coupling, r²SCAN's mean masses were 8% off for the electrons of 12 semiconductors and 13% off for the holes of nine, which were mostly too light."}, "notes": ["A carrier's mass is the harmonic mean over directions.", "The distance to the next band is the least at one k-point, among the states within 0.1 eV of the edge.", "Spin–orbit coupling on its heavy atoms can change the masses markedly.", "Coordinates of k are in the reciprocal axes of the conventional cell."], "values": {"electron_mass_mₑ": 0.63, "electron_masses_by_direction_mₑ": {"at 3° from the normal to the bc plane": 0.54, "along b": 0.62, "at 3° from c": 0.77}, "electron_density_of_states_mass_mₑ": 1.5, "effective_density_of_conduction_states_at_300_K_per_cm3": 4.7e+19, "conduction_bottom_at": "near k = (0.33, 0.33, −0.67)", "distance_to_the_next_conduction_band_eV": 0.25, "hole_mass_mₑ": 0.67, "hole_masses_by_direction_mₑ": {"along b": 0.38, "along a": 0.56, "normal to the ab plane": 47}, "hole_density_of_states_mass_mₑ": 1.6, "effective_density_of_valence_states_at_300_K_per_cm3": 5e+19, "valence_top_at": "zone-boundary point k = (0.5, 0.5, −0.5)", "distance_to_the_next_valence_band_eV": 0.93}, "structure": {"cell": {"a": 7.623, "b": 7.007, "c": 16.654, "beta": 103.5}, "sites": [["Cs", "8f", 0.0717, 0.1258, 0.3949], ["Au", "8f", 0.102, 0.3753, 0.951], ["N", "8f", 0.2222, 0.519, 0.2489], ["H", "8f", 0.1695, 0.4542, 0.7991], ["H", "8f", 0.2466, 0.376, 0.2493], ["H", "8f", 0.1207, 0.4554, 0.6975]], "relaxed_in": "r²SCAN", "starting_structure": "a measured one from the Crystallography Open Database"}, "ground_state": {"method": "r²SCAN", "program": "dft", "energy_above_hull_meV_per_atom": 12, "magnetic_order": "none"}, "notes_on_the_results": {"notes": ["The remaining notes are on the crystal's structure and ground state.", "At its size, the gap in r²SCAN is typically 20 to 40% too narrow, by our tests, and can be under half the real one."]}, "run_times": {"this_property": ["r²SCAN single point with band energies, 6 runs (24 atoms, 24 k-points): from 8 s (bands at 44 k-points) to 40 s (bands at 320 k-points) on 16 vCPUs (AMD EPYC), summing to 3.0 min.", "r²SCAN single point with band energies (24 atoms, 24 k-points, bands at 1 k-point): 15 s on 4 vCPUs (AMD EPYC).", "BoltzTraP2, band interpolation and Boltzmann transport (24 atoms, 3 bands, 770 irreducible k-points): 31 s on 4 vCPUs (AMD EPYC).", "Together these used 52 vCPU-minutes."]}}